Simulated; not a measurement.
{"formula": "BaTi(BO3)2", "space_group": "R-3", "property": "doping limits", "method": {"name": "r²SCAN supercells of the charged native defects, at one k-point, corrected for their size, and set against HSE06's band edges", "program": "VASP 6.6.1, with our DFT code for the band edges and the permittivity, and pydefect 0.10.1 for the correction", "known_error": "Where two crystals' limits differed by 0.75 eV or more, the one with the lower value had reached the higher measured carrier density in 26 of 26 p-type pairs, mostly against three oxides, and 36 of 47 n-type ones, and in wide gaps the limits can be too hopeful by 0.7 eV or more."}, "notes": ["The limits are from vacancies of Ba, Ti, B and O; the vacancy of a whole BO₃ ion; interstitial Ba, Ti, B and O; the antisites O on Ba, O on Ti, O on B, Ba on O, Ti on O, Ti on Ba, Ti on B, B on O and B on Ti. Net charges are in brackets, with any spin. With its electrons paired, each is taken at its usual charges, or, if it has none, at growing charges of both signs, up to one that is too great for it, and beyond 4 only as far as its ions' full charges lead. Unpaired electrons are tried where one of those states has a level for them. A listed state needn't be the defect's stable one anywhere in the gap, and at a high charge may include carriers that the host traps beside it. No molecular ion was calculated as an interstitial. The supercell has 80 atoms, and its images lie 10.1 Å apart. There, at one mean-value k-point, away from Γ, VASP relaxed 79 defect structures with PBEsol, and then, with r²SCAN, each defect's best at each charge that it held. A relaxation stops, often at its first step in the second functional, once it is predicted to gain under 4 meV more in the first or 8 meV in the second, and that gain is counted. One that runs out of steps may have up to 50 meV left. The size correction (after Kumagai and Oba) uses a static permittivity of 15.0 to 17.6 by axis.", "A limit is the Fermi level at which the first of these native defects costs nothing, and says nothing of whether a dopant dissolves or is shallow.", "Aligned by the mean electrostatic potential, HSE06's valence-band top lies 0.79 eV below r²SCAN's, and its conduction-band bottom 0.56 eV above r²SCAN's, whose gap is 2.89 eV with the supercell's settings. HSE06 can make a gap this wide too narrow, and both limits too hopeful. In our tests the limits were up to 0.7 eV too hopeful in main-group oxides and nitrides, and the gaps fell shortest in salts, while those of titanates and a tantalate were about right. The chemical potentials are bounded by the crystal's competing phases, calculated in our DFT code with r²SCAN at 0 K, and by O₂ at 1000 K and 1 bar, with free energies from CODATA and the NIST-JANAF tables. Any lower form of its own formula is ignored.", "The remaining notes are on the crystal's structure and ground state.", "The gap in r²SCAN is typically 20 to 30% too narrow, by our tests."], "caution": "Some of these results are doubtful; see the notes after them.", "values": {"host_band_gap_eV": 4.24, "p_type_limit_above_valence_band_eV": null, "n_type_limit_below_conduction_band_eV": null, "growth_for_these_limits": "the best for each doping", "are_only_lower_bounds": true}, "structure": {"cell": {"a": 5.039, "c": 16.418}, "sites": [["Ba", "3a", 0, 0, 0], ["Ti", "3b", 0, 0, 0.5], ["B", "6c", 0, 0, 0.2339], ["O", "18f", 0.0239, 0.4671, 0.9035]], "relaxed_in": "r²SCAN", "starting_structure": "a measured one from the Crystallography Open Database"}, "ground_state": {"method": "r²SCAN", "program": "our DFT code", "energy_above_hull_meV_per_atom": 0, "magnetic_order": "none"}, "notes_on_the_results": {"notes": ["The perfect crystal gains by a distortion that a defect or a carrier set off in another calculation, so it is probably unstable at 0 K, and these numbers are for the undistorted form.", "p-type limit: not settled, since the whole cell rearranged around one form of Ti on B (+), which might pin first. The structures that did settle put it at 1.24 eV or more, counted from the valence-band top into the gap. With the Fermi level at that value, the BO₃ vacancy (3+) and the O vacancy (2+) cost nothing. This is with chemical potentials, counted from the elements at 0 K, of −5.74 eV for Ba, −8.05 eV for Ti, −5.06 eV for B and −1.10 eV for O, in equilibrium with O₂ gas at 1000 K and 1 bar and solid BaB₂O₄ from the Materials Project.", "In that growth, with the Fermi level at the valence-band top, the formation energies, in the order in which the donors would pin it, are −3.72 eV for the BO₃ vacancy (3+), −2.48 eV for the O vacancy (2+), −1.35 eV for interstitial Ti (4+), −0.21 eV for interstitial B (3+), 0.10 eV for Ti on B (+), 0.41 eV for interstitial Ti (3+, spin 1/2), 0.93 eV for Ti on Ba (2+), 1.42 eV for interstitial Ba (2+), 2.23 eV for B on O (3+), 1.85 eV for interstitial B (2+, spin 1/2), 4.40 eV for B on O (2+, spin 1/2), 3.18 eV for Ti on Ba (+, spin 1/2), 3.68 eV for O on B (+), 8.08 eV for Ti on O (2+) and 7.50 eV for B on O (+). For a lower form of interstitial B (3+), O on Ti (+), Ba on O (4+), Ti on O (4+), Ti on O (3+) and B on O (5+) there is only a rough estimate from PBEsol, by which each would pin the Fermi level later. Around the BO₃ vacancy (3+), its 3 nearest Ti (at first 3.12 Å away) move about 0.25 Å outwards, its 3 nearest Ba (at first 3.32 Å away) move about 0.15 Å outwards, and its 3 nearest B (at first 3.67 Å away) move about 0.1 Å inwards, counted from where the ion's middle was.", "n-type limit: not settled, since the atoms didn't settle around O on Ba (4−) and O on B (5−), which might pin first. The structures that did settle put it at −0.53 eV or more, counted from the conduction-band bottom into the gap. Only with the Fermi level at that value would the Ba vacancy (2−) and the B vacancy (3−) cost nothing. This is with chemical potentials, counted from the elements at 0 K, of −2.77 eV for Ba, −2.12 eV for Ti, −0.62 eV for B and −4.06 eV for O, in equilibrium with solid TiB₂ from the Materials Project and solid BaB₂O₄ from the Materials Project.", "In that growth, with the Fermi level at the conduction-band bottom, the formation energies, in the order in which the acceptors would pin it, are 1.05 eV for the Ba vacancy (2−), 1.58 eV for the B vacancy (3−), 1.35 eV for interstitial O (2−), 3.91 eV for the Ti vacancy (4−), 6.19 eV for the Ti vacancy (3−, spin 1/2), 6.47 eV for O on B (3−), 8.85 eV for O on Ti (4−), 2.28 eV for B on Ti (−), 4.93 eV for the B vacancy (2−, spin 1/2), 6.61 eV for O on Ba (2−), 10.91 eV for O on Ti (3−, spin 1/2), 3.78 eV for interstitial O (−, spin 1/2), 4.06 eV for B on O (−), 8.30 eV for O on B (2−, spin 1/2), 12.41 eV for O on Ti (2−), 9.69 eV for O on B (−), 10.59 eV for O on Ba (−, spin 1/2) and 15.30 eV for O on Ti (−, spin 1/2). For O on Ti (6−) there is only a rough estimate from PBEsol, by which it would pin the Fermi level later. Around the Ba vacancy (2−), its 12 nearest O (at first 2.79 to 3.17 Å away) move about 0.1 Å outwards, and its 6 nearest B (at first 3.34 Å away) move by under 0.05 Å on average.", "O on Ba (2+), O on Ti (2+), O on B (3+) and O on B (2+) are left out, since each doesn't hold that charge here, and takes electrons from the valence band or from distant atoms. Ba on O (2+), Ba on O (2−), Ba on O (−), Ti on O (2−), Ti on O (−), B on O (3−) and B on O (2−) are left out, since each doesn't hold that charge here, and gives electrons to the conduction band or to distant atoms. Ti on O (6+) is left out, since it gave no energy, so a limit may in truth lie deeper in the gap. Whether a defect holds a charge was tested only in PBEsol or r²SCAN, so a state that is left out might be held with the Fermi level between r²SCAN's band edge and HSE06's. One of the runs for each of O on Ba (2+), B on O (5+), O on Ba (4−) and O on B (5−) gave no usable energy, so a cheaper form may have been missed. A hole or an electron in a wide orbital that is made of a band's own states is taken to move with that band's edge from r²SCAN to HSE06. The formation energies above include that change, which is 0.79 eV for the B vacancy (2−, spin 1/2) and 0.79 eV for O on Ba (−, spin 1/2)."]}, "run_times": {"this_property": ["Our DFT code, r²SCAN single point (10 atoms, 81 k-points): 4 s on 4 vCPUs (Intel Xeon 6975P-C).", "Our DFT code, HSE06 single point with band energies (10 atoms, 81 k-points, bands at 1 k-point): 4.9 min on 16 vCPUs (AMD EPYC).", "Our DFT code, r²SCAN single point with band energies (10 atoms, 196 k-points, bands at 4 k-points): 7 s on 4 vCPUs (AMD EPYC).", "Our DFT code, r²SCAN DFPT Γ-point phonons, permittivity and Born charges with their ground state (10 atoms, 162 k-points, further k-points of its own for the field's response): 4 s on one H100 GPU.", "pydefect, finite-size charge corrections, 107 runs: 2 to 4 s each on 4 vCPUs, summing to 3.9 min.", "Its runs, timed or not, include those on the perfect crystal, and any on an element, but not those behind its hull of competing phases."]}}